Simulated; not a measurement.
{"formula": "Sc2Pt9Bi", "space_group": "P4/mmm", "property": "plasma frequency and Fermi velocity", "method": {"name": "r²SCAN", "program": "The DFT code and BoltzTraP2 26.3.1", "known_error": "In our tests on 28 metals, its plasma frequencies missed the measured ones by 13% in the median and were mostly too high, most of all in the magnets Fe and FeSn, at 1.7 and 2.6 times the measured."}, "notes": ["BoltzTraP2 interpolated the bands from 270 irreducible k-points. The sums over the Fermi surface are at 300 K, without spin–orbit coupling. The plasma frequency is Drude's, unscreened. All electrons are taken to have one mean free path λ, which isn't calculated. Correlations that make electrons heavier are left out."], "structure": {"cell": {"a": 4.01, "c": 12.211}, "sites": [["Sc", "2g", 0, 0, 0.3405], ["Pt", "1c", 0.5, 0.5, 0], ["Pt", "2e", 0, 0.5, 0.5], ["Pt", "2h", 0.5, 0.5, 0.3376], ["Pt", "4i", 0, 0.5, 0.1781], ["Bi", "1a", 0, 0, 0]], "relaxed_in": "r²SCAN", "starting_structure": "a calculated one from the Alexandria database"}, "values": {"plasma_frequency_eV": 2.57, "rms_fermi_velocity_1e5_m_per_s": 2.88, "resistivity_times_mean_free_path_1e-16_ohm_m2": 23.4, "lowest_plasma_frequency_eV": 2.23, "highest_plasma_frequency_eV": 2.73, "resistivity_times_mean_free_path_along_best_axis_1e-16_ohm_m2": 21.7, "resistivity_times_mean_free_path_along_worst_axis_1e-16_ohm_m2": 27.7}, "ground_state": {"method": "r²SCAN", "program": "dft", "energy_above_hull_meV_per_atom": 39, "magnetic_order": "none"}, "notes_on_the_results": {"notes": ["The plasma frequency is 2.73 eV in the ab plane and 2.23 along c, with a root mean square of 2.57. On their own k-mesh, these sums have 0.50 states per eV and atom at the Fermi level.", "The resistivity times λ is 21.7 × 10⁻¹⁶ Ω m² in the ab plane and 27.7 along c, with a harmonic mean of 23.4."]}, "run_times": {"this_property": ["r²SCAN single point with band energies (12 atoms, 256 k-points, bands at 50 k-points): 19 s on 4 vCPUs (AMD EPYC).", "r²SCAN single point with band energies, 4 runs (12 atoms, 256 k-points): from 12 s (bands at 115 k-points) to 45 s (bands at 320 k-points) on 16 vCPUs, summing to 98 s.", "BoltzTraP2, band interpolation and Boltzmann transport, 3 runs (12 atoms): from 4 s (10 bands, 115 irreducible k-points) to 6 s (10 bands, 270 irreducible k-points) on 4 vCPUs, summing to 15 s.", "Together these used 28 vCPU-minutes."]}}